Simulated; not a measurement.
{"material": "amorphous Ga₀.₇Zr₀.₃O₁.₆₅ on Ge", "family": "amorphous insulators on silicon, germanium and other cubic channels", "design": {"channel": "Ge", "host": "Ga", "guest": "Zr", "share": 0.3, "nitrogen": 0}, "what": "one cell of amorphous Ga₀.₇Zr₀.₃O₁.₆₅", "formula": "Ga30Zr13O71", "method": "Quenched from the melt with the learned potential PET-MAD, which also gave the vibrations, and relaxed with its cell in r²SCAN (our DFT code). The gap with vibrations is from one snapshot, so its difference from the gap at rest is noisy. A gap is at Γ. It passes over one filled level for every 20 anions, and up to as many empty ones that are spread over fewer than ten atoms. The optical permittivity is from r²SCAN in VASP.", "check_against_measurements": {"summary": "This method failed its check, against internal photoemission from one group on 12 channels and photoemission from seven groups on silicon. Between channels, a change in the insulator's conduction edge over the channel's valence edge was 0.68 eV off (root mean square), where 0.5 was allowed and predicting no change gives 0.70. A change of insulator was 0.69 eV off for electrons, against 0.64, and 0.87 for holes, against 0.92. Without silica, both were about twice as far off as predicting no change. Against internal photoemission, the conduction edges of insulators other than silica lay 0.5 eV too low on silicon, on average, and 0.5 eV too high on germanium. Barriers for holes were 0.7 eV too high on average, and Al₂O₃'s and HfO₂'s on silicon 0.9 to 2.3 eV too high. Nine of the alloy channels weren't compared, SiGe among them. The channel's gap, which the barrier for electrons subtracts, is unchecked, as are the density, the permittivity and the bonds.", "properties": {}}, "caveats": ["By our own rule, a cell is partly crystallised if its cations' strongest Bragg peak is over half a perfect crystal's. Glassy ones have 0.15 to 0.4 of it, and some lie between.", "The hybrid's gaps of these glasses can miss those of real films by about 2 eV either way. Silica's is 9.9 eV against a measured 8.9 (Afanas'ev and Stesmans, 2000)."], "quench_ps": 15.0, "partly_crystallised": false, "density_g_cm3": 5.057, "optical_permittivity_zz": 3.728, "gap_ev": {"r2scan": 3.526, "hse06": 4.636, "dielectric_dependent_pbe0": 5.558, "dielectric_dependent_pbe0_with_vibrations": 5.174}, "cations": {"Ga": {"anions_around": 4.367, "median_bond_angstrom": 1.872}, "Zr": {"anions_around": 6.462, "median_bond_angstrom": 2.139}}, "largest_force_left_ev_angstrom": 0.055, "structure_from_learned_potential": {"lattice_angstrom": [[11.34, 0.0, 0.0], [0.0, 11.34, 0.0], [0.0, 0.0, 11.34]], "sites_fractional": [["O", 0.9044, 0.8963, 0.1725], ["O", 0.5072, 0.4833, 0.9934], ["Zr", 0.8368, 0.2789, 0.0444], ["Ga", 0.2737, 0.1428, 0.9132], ["Ga", 0.6811, 0.4685, 0.2419], ["O", 0.1425, 0.2458, 0.606], ["O", 0.684, 0.4658, 0.6229], ["Ga", 0.1632, 0.6353, 0.4672], ["Ga", 0.4003, 0.5429, 0.6168], ["O", 0.7268, 0.5938, 0.3337], ["Ga", 0.3995, 0.4212, 0.1], ["O", 0.3174, 0.7967, 0.0442], ["O", 0.8277, 0.6243, 0.5687], ["Ga", 0.7372, 0.7583, 0.3111], ["Ga", 0.0969, 0.4015, 0.627], ["Ga", 0.4687, 0.0986, 0.502], ["Zr", 0.183, 0.841, 0.9091], ["O", 0.5528, 0.1458, 0.3066], ["Ga", 0.9004, 0.2558, 0.7455], ["O", 0.9944, 0.8024, 0.9407], ["O", 0.8603, 0.8695, 0.6573], ["O", 0.1093, 0.4806, 0.4846], ["Zr", 0.3982, 0.6026, 0.3376], ["Ga", 0.4798, 0.1331, 0.1414], ["O", 0.3145, 0.6427, 0.5223], ["O", 0.6676, 0.8923, 0.246], ["O", 0.5548, 0.8493, 0.6742], ["Ga", 0.8038, 0.0486, 0.6566], ["O", 0.4009, 0.5486, 0.7868], ["Ga", 0.1264, 0.3444, 0.0607], ["O", 0.0517, 0.4884, 0.0176], ["O", 0.6771, 0.2559, 0.9544], ["Zr", 0.5693, 0.1298, 0.8779], ["O", 0.2793, 0.9173, 0.5915], ["O", 0.9797, 0.6191, 0.7734], ["Zr", 0.7646, 0.9957, 0.11], ["Ga", 0.922, 0.7626, 0.0801], ["O", 0.1643, 0.4595, 0.7625], ["O", 0.0476, 0.7195, 0.1774], ["O", 0.5678, 0.7149, 0.9356], ["O", 0.1708, 0.4232, 0.2019], ["O", 0.8935, 0.0936, 0.0197], ["O", 0.1933, 0.6501, 0.9459], ["Ga", 0.6078, 0.3954, 0.9071], ["Zr", 0.651, 0.8609, 0.8363], ["O", 0.3367, 0.7764, 0.818], ["O", 0.4339, 0.0991, 0.6648], ["O", 0.153, 0.954, 0.0527], ["O", 0.355, 0.3884, 0.6345], ["O", 0.0869, 0.8476, 0.7444], ["Zr", 0.8266, 0.534, 0.7224], ["Ga", 0.6262, 0.3149, 0.6458], ["O", 0.6123, 0.0759, 0.0611], ["O", 0.2879, 0.2428, 0.7897], ["Zr", 0.3987, 0.656, 0.9465], ["O", 0.7254, 0.501, 0.8721], ["O", 0.4073, 0.9931, 0.193], ["O", 0.8927, 0.1852, 0.4339], ["O", 0.4205, 0.2824, 0.1863], ["Ga", 0.0882, 0.5496, 0.8716], ["Ga", 0.2758, 0.9038, 0.1567], ["O", 0.4966, 0.9513, 0.4449], ["Ga", 0.5073, 0.9044, 0.287], ["O", 0.2031, 0.8722, 0.2933], ["O", 0.2603, 0.9964, 0.8437], ["O", 0.5072, 0.9602, 0.8724], ["O", 0.2162, 0.625, 0.3131], ["O", 0.8812, 0.8047, 0.3748], ["O", 0.1497, 0.1886, 0.0095], ["O", 0.5397, 0.3054, 0.785], ["O", 0.2798, 0.396, 0.9816], ["O", 0.9177, 0.3109, 0.8928], ["Ga", 0.0363, 0.1518, 0.5187], ["Ga", 0.1249, 0.8909, 0.5918], ["Ga", 0.6743, 0.5857, 0.4955], ["Zr", 0.3865, 0.9224, 0.7257], ["O", 0.0521, 0.9905, 0.4809], ["O", 0.3531, 0.2016, 0.461], ["Ga", 0.6203, 0.8913, 0.5341], ["Zr", 0.0347, 0.8941, 0.3076], ["O", 0.5132, 0.5498, 0.4905], ["Ga", 0.9358, 0.7849, 0.7887], ["O", 0.7929, 0.6677, 0.0959], ["Ga", 0.89, 0.7685, 0.53], ["O", 0.6737, 0.3495, 0.3578], ["O", 0.5149, 0.4786, 0.2535], ["O", 0.4204, 0.161, 0.9811], ["Ga", 0.3108, 0.2291, 0.6244], ["Zr", 0.1653, 0.5959, 0.1347], ["O", 0.9534, 0.1183, 0.6705], ["Ga", 0.7154, 0.6424, 0.9597], ["O", 0.0411, 0.0621, 0.2377], ["O", 0.9881, 0.2845, 0.1457], ["O", 0.7528, 0.416, 0.114], ["O", 0.4653, 0.7513, 0.2916], ["O", 0.7964, 0.1596, 0.2229], ["O", 0.0625, 0.7556, 0.5085], ["O", 0.938, 0.3982, 0.6678], ["Ga", 0.9702, 0.2019, 0.2849], ["O", 0.7159, 0.0255, 0.5186], ["O", 0.0972, 0.2478, 0.3803], ["O", 0.7543, 0.2232, 0.68], ["Ga", 0.3161, 0.4027, 0.8109], ["Ga", 0.1787, 0.3828, 0.3613], ["Ga", 0.0462, 0.0763, 0.0734], ["O", 0.7501, 0.8815, 0.9804], ["O", 0.6716, 0.7576, 0.4681], ["O", 0.5747, 0.2347, 0.5133], ["Zr", 0.7181, 0.1779, 0.3853], ["O", 0.7076, 0.0272, 0.789], ["O", 0.3496, 0.5808, 0.1268], ["O", 0.7772, 0.7117, 0.8138], ["O", 0.3339, 0.4217, 0.3796], ["Zr", 0.4784, 0.3191, 0.3598]]}, "structure_after_r2scan": {"lattice_angstrom": [[11.458, 0.13, 0.156], [0.13, 11.441, 0.031], [0.156, 0.031, 11.059]], "sites_fractional": [["O", 0.9076, 0.9027, 0.1673], ["O", 0.5034, 0.4828, 0.9916], ["Zr", 0.8312, 0.2778, 0.0487], ["Ga", 0.2715, 0.1384, 0.9156], ["Ga", 0.6788, 0.4706, 0.2414], ["O", 0.1435, 0.2414, 0.6119], ["O", 0.6876, 0.4685, 0.6234], ["Ga", 0.1587, 0.6313, 0.4703], ["Ga", 0.3967, 0.5414, 0.6174], ["O", 0.7309, 0.588, 0.3346], ["Ga", 0.3955, 0.42, 0.0992], ["O", 0.3177, 0.7966, 0.0428], ["O", 0.8244, 0.6296, 0.5704], ["Ga", 0.7424, 0.7496, 0.298], ["Ga", 0.0971, 0.3965, 0.6327], ["Ga", 0.4736, 0.1016, 0.4878], ["Zr", 0.1851, 0.8399, 0.9057], ["O", 0.5504, 0.1448, 0.3157], ["Ga", 0.8968, 0.2554, 0.744], ["O", 0.9979, 0.7948, 0.9412], ["O", 0.8568, 0.8694, 0.6595], ["O", 0.1101, 0.4774, 0.4877], ["Zr", 0.3954, 0.6046, 0.3373], ["Ga", 0.476, 0.1307, 0.1482], ["O", 0.3079, 0.6399, 0.5236], ["O", 0.6685, 0.8877, 0.2407], ["O", 0.5621, 0.8484, 0.6726], ["Ga", 0.8038, 0.0495, 0.6558], ["O", 0.3958, 0.5482, 0.7886], ["Ga", 0.1217, 0.3457, 0.0611], ["O", 0.0518, 0.492, 0.0181], ["O", 0.6746, 0.2523, 0.961], ["Zr", 0.5659, 0.1293, 0.8817], ["O", 0.2806, 0.9127, 0.588], ["O", 0.9833, 0.6199, 0.7647], ["Zr", 0.7633, 0.9972, 0.109], ["Ga", 0.9234, 0.7639, 0.0838], ["O", 0.1658, 0.4572, 0.7646], ["O", 0.0449, 0.7185, 0.1826], ["O", 0.5704, 0.7153, 0.9399], ["O", 0.1674, 0.4215, 0.2045], ["O", 0.8934, 0.095, 0.0157], ["O", 0.1955, 0.6511, 0.9447], ["Ga", 0.6121, 0.3944, 0.9127], ["Zr", 0.6503, 0.8609, 0.8374], ["O", 0.341, 0.7773, 0.8134], ["O", 0.4322, 0.0967, 0.657], ["O", 0.1514, 0.9506, 0.0534], ["O", 0.3591, 0.3863, 0.6354], ["O", 0.0864, 0.8484, 0.743], ["Zr", 0.8288, 0.536, 0.7235], ["Ga", 0.6284, 0.3196, 0.6458], ["O", 0.6066, 0.0712, 0.0614], ["O", 0.2909, 0.2416, 0.793], ["Zr", 0.4015, 0.6565, 0.9453], ["O", 0.7232, 0.5035, 0.8742], ["O", 0.4058, 0.9912, 0.199], ["O", 0.8971, 0.1914, 0.4311], ["O", 0.4271, 0.2848, 0.1878], ["Ga", 0.0899, 0.5567, 0.8696], ["Ga", 0.2784, 0.9031, 0.1584], ["O", 0.5001, 0.9488, 0.4457], ["Ga", 0.5098, 0.8976, 0.2856], ["O", 0.1992, 0.8709, 0.2956], ["O", 0.2608, 0.9956, 0.8404], ["O", 0.5057, 0.9594, 0.8721], ["O", 0.2144, 0.6251, 0.3131], ["O", 0.8791, 0.8036, 0.3697], ["O", 0.1448, 0.1883, 0.0125], ["O", 0.5428, 0.3055, 0.7898], ["O", 0.2776, 0.3926, 0.9852], ["O", 0.9134, 0.3092, 0.8941], ["Ga", 0.04, 0.1498, 0.5218], ["Ga", 0.1284, 0.8882, 0.5866], ["Ga", 0.6717, 0.59, 0.4977], ["Zr", 0.391, 0.9236, 0.7182], ["O", 0.051, 0.9901, 0.4802], ["O", 0.3561, 0.2078, 0.4576], ["Ga", 0.6279, 0.8928, 0.5287], ["Zr", 0.0324, 0.8946, 0.3057], ["O", 0.5122, 0.5538, 0.4918], ["Ga", 0.937, 0.7841, 0.7887], ["O", 0.7876, 0.6816, 0.1097], ["Ga", 0.8896, 0.7687, 0.5286], ["O", 0.6735, 0.3482, 0.353], ["O", 0.5154, 0.4822, 0.2539], ["O", 0.4135, 0.1553, 0.987], ["Ga", 0.3137, 0.2277, 0.6249], ["Zr", 0.1635, 0.5944, 0.1363], ["O", 0.9517, 0.1159, 0.6724], ["Ga", 0.7154, 0.6415, 0.9688], ["O", 0.0368, 0.0645, 0.2368], ["O", 0.9796, 0.2942, 0.1503], ["O", 0.7466, 0.4254, 0.1033], ["O", 0.4609, 0.7503, 0.2849], ["O", 0.7823, 0.1587, 0.2165], ["O", 0.0598, 0.7563, 0.507], ["O", 0.9382, 0.3973, 0.6685], ["Ga", 0.986, 0.2091, 0.2885], ["O", 0.7216, 0.0251, 0.5134], ["O", 0.1103, 0.2432, 0.3822], ["O", 0.7572, 0.2253, 0.6723], ["Ga", 0.3171, 0.4003, 0.8132], ["Ga", 0.1854, 0.3803, 0.3653], ["Ga", 0.0421, 0.0719, 0.0684], ["O", 0.7558, 0.8873, 0.9741], ["O", 0.6682, 0.7565, 0.4589], ["O", 0.5756, 0.2379, 0.5156], ["Zr", 0.7229, 0.1802, 0.3867], ["O", 0.7005, 0.0309, 0.7863], ["O", 0.3463, 0.5791, 0.1264], ["O", 0.7825, 0.7092, 0.822], ["O", 0.3354, 0.426, 0.3798], ["Zr", 0.4818, 0.3241, 0.3624]]}, "run_times": ["r²SCAN and HSE06 on the channel's crystal in our DFT code (8 atoms): 44 s on 16 vCPUs (Intel Xeon).", "melt, quench and vibrations of the glass with PET-MAD, 6 runs (114 atoms): 2,698 to 2,878 s each on 4 vCPUs (AMD EPYC).", "r²SCAN relaxation of the glass in our DFT code, 6 runs (114 atoms): 90 to 799 s each on 16 vCPUs (AMD EPYC, Intel Xeon).", "levels of the glass in our DFT code, once with HSE06 and twice with dielectric-dependent PBE0, 6 runs (114 atoms): 331 to 737 s each on 16 vCPUs (AMD EPYC, Intel Xeon).", "melt and quench of the insulator on the channel with PET-MAD, 10 runs (247 atoms): 568 to 1,208 s each on 16 vCPUs (AMD EPYC, Intel Xeon).", "r²SCAN relaxation of the stack in our DFT code, 10 runs (247 atoms): 283 to 828 s each on 16 vCPUs (Intel Xeon)."]}